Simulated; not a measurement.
{"formula": "Mg3(PO4)2", "space_group": "P2_1/c", "property": "electric field gradients and quadrupole couplings", "method": {"name": "r²SCAN", "program": "dft", "known_error": "In our tests on 74 crystals, 83 quadrupole couplings of various elements lay typically 10% from the measured ones, and within 25% four times in five, though small ones can be far off."}, "notes": ["The gradients are for atoms at rest. Vzz is the tensor's principal value of largest size. A coupling is the size of eQVzz/h, for the isotope's tabulated quadrupole moment Q (Stone, IAEA, INDC(NDS)-0833, 2021). A site's number counts its element's sites in the structure's order.", "The remaining notes are on the crystal's structure and ground state.", "The gap in r²SCAN is typically 20 to 30% too narrow, by our tests."], "values": {"sites": {"Mg1": {"Vzz_1e21_V_per_m2": -1.17, "asymmetry": 0.43, "Vzz_axis": "towards a neighbouring O", "isotope": "25Mg", "quadrupole_coupling_size_MHz": 5.61, "highest_NQR_line_MHz": 1.63}, "Mg2": {"Vzz_1e21_V_per_m2": 1.46, "asymmetry": 0.26, "Vzz_axis": "at 79° to its shortest bond (to O)", "isotope": "25Mg", "quadrupole_coupling_size_MHz": 7.01, "highest_NQR_line_MHz": 2.07}, "P": {"Vzz_1e21_V_per_m2": -1.18, "asymmetry": 0.41}, "O1": {"Vzz_1e21_V_per_m2": 8.72, "asymmetry": 0.26, "isotope": "17O", "quadrupole_coupling_size_MHz": 5.4, "highest_NQR_line_MHz": 1.6}, "O2": {"Vzz_1e21_V_per_m2": 8.73, "asymmetry": 0.42, "isotope": "17O", "quadrupole_coupling_size_MHz": 5.4, "highest_NQR_line_MHz": 1.57}, "O3": {"Vzz_1e21_V_per_m2": 8.68, "asymmetry": 0.17, "isotope": "17O", "quadrupole_coupling_size_MHz": 5.37, "highest_NQR_line_MHz": 1.6}, "O4": {"Vzz_1e21_V_per_m2": 8.91, "asymmetry": 0.44, "isotope": "17O", "quadrupole_coupling_size_MHz": 5.52, "highest_NQR_line_MHz": 1.6}}}, "structure": {"cell": {"a": 5.084, "b": 8.209, "c": 8.848, "beta": 120.92}, "sites": [["Mg", "2a", 0, 0, 0], ["Mg", "4e", 0.0118, 0.1435, 0.6076], ["P", "4e", 0.3363, 0.6952, 0.301], ["O", "4e", 0.1823, 0.6355, 0.7394], ["O", "4e", 0.1922, 0.5752, 0.145], ["O", "4e", 0.26, 0.6449, 0.4416], ["O", "4e", 0.3173, 0.1989, 0.1234]], "relaxed_in": "r²SCAN", "starting_structure": "a measured one from the Crystallography Open Database"}, "ground_state": {"method": "r²SCAN", "program": "dft", "energy_above_hull_meV_per_atom": 0, "magnetic_order": "none"}, "run_times": {"this_property": ["r²SCAN single point with electric field gradients (26 atoms, 144 k-points): 11 s on 16 vCPUs (Intel Xeon)."]}}